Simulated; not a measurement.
{"stack_from_the_bottom_up": "Mo(110) | about 7.5 Cl atoms per nm² | NiAl(110)", "subject": "The electrical resistance and the adhesion of a join that holds foreign atoms, such as an etch, a precursor or the air leaves, as at the floor of a via in a chip's wiring.", "series": ["Mo(110) | about 7.5 Cl atoms per nm² | another conductor (what changes is that conductor, and with it the match of the lattices)", "NiAl(110) | about 7.5 Cl atoms per nm² | another conductor (what changes is that conductor, and with it the match of the lattices)", "About 7.5 foreign atoms per nm² between Mo(110) and NiAl(110) (what changes is their element)"], "method": {"structure": "Plane-wave PAW r²SCAN in our DFT code, at 0 K, with a smooth cutoff centred on 480 eV and no spin–orbit coupling. The slab has 112 atoms and 66 Å², with vacuum beyond it and a dipole correction. Its crystals share one plane lattice, at which each bulk was relaxed along the normal. Each lead's outer planes keep that bulk's spacing, and the upper ones move as one block. The rest was relaxed with 12 k-points in the plane and 0.2 eV of Gaussian smearing, without spin.", "search": "The learned potentials PET-MAD-XS and PET-MAD proposed forms, in 1,215 relaxations and short anneals. Those varied each crystal's translation and twin, the foreign atoms' places, those of a compound's unlike atoms, and the number of each lead's atoms at its face (by whole formula units), which come from or go to its bulk. 4 of 4 independent searches ended within 0.01 J/m² of PET-MAD's lowest. r²SCAN relaxed 13 forms, and the lowest that kept both leads' crystals whole is given. The faces, their orientation and the repeat were chosen, and the foreign atoms were kept at the join and from forming a gas's molecules, so their loss wasn't tried.", "resistance": "Landauer transmission at zero bias between two semi-infinite perfect crystals, from plane-wave PAW DFT in our DFT code, in r²SCAN, PBEsol and LAK (the meta-GGA of Lebeda, Aschebrock and Kümmel), all on one structure. The junction's potential comes from a slab of 217 atoms, with about 15 Å or more of each crystal, k-points that span 38 Å or more, a Gaussian smearing of 0.1 eV and no search for lower electronic states. Each crystal's potential comes from a bulk run of its own. The plane waves fade out smoothly around 480 eV in r²SCAN, 390 eV in PBEsol and 570 eV in LAK. The conductance per area, G, is averaged over the electrons' energies at 300 K, with the atoms at rest, and is summed over 74 inequivalent k-points in r²SCAN, on a fixed mesh of 12×12. With G₁ and G₂ the perfect crystals' ballistic conductances, the specific resistance is 1/G − (1/G₁ + 1/G₂)/2, a formula that takes the arriving electrons' directions to be randomised. 1 fΩ m² is 10⁻¹⁵ Ω m².", "adhesion": "The work of separation is the least that was found for a cut at the join, with the foreign atoms free to take any place on either face, so a fast crack may need more. The leads' atoms only relax after each such move, though that can rebuild a face. None comes from or goes to the bulk on parting, so the faces keep any vacancies of the join. The potentials relaxed 1,048 partings, and r²SCAN their best 6. Those came from two independent searches, whose works agreed within 0.01 J/m². They tried other places for the foreign atoms only in cuts that ran among them or within about a plane of the nearest, though then from any depth, and only relaxed the other cuts. Each half keeps the stack's plane lattice, and was shaken and relaxed by r²SCAN, with no other search for reconstructions. The energies are single points with 26 k-points and 0.15 eV of smearing, extrapolated to none, each with a search for lower electronic states, which tries other magnetic orders in r²SCAN only. PBEsol and RPBE use r²SCAN's structures, scaled evenly to their own mean volume of the two leads."}, "checks_and_errors": {"resistance": "This method missed its lab check. On sharp joins of 27 pairs of elemental metals, the main method differed from the resistances measured in cold, mostly sputtered multilayers by a factor of 1.8 on average, with 16 too high, and several off by over threefold. A magnet counted by a quarter of the sum of its two spins' resistances. Without the 4 pairs that mix most in those samples the mean factor was 1.6. Where two pairs' measurements differ by over 75%, it ordered them rightly 83% of the time. Through a layer of h-BN it was many orders of magnitude under the one measurement, whose transferred sheet may not have been in clean contact. We found no usable measurement for a conducting liner, a residue or a compound's join. As a second code, SIESTA with TBtrans repeated 88 of our smaller junctions in PBEsol, on the same structures and by the same formula. Of those, 53 had a liner or residue, and 81 were drawn at random. It gave no result on 2 more. It hadn't finished 2 more. Our DFT code's whole resistance differed from SIESTA's by a median 1.9%, and by at most 17%.", "adhesion": "Works of adhesion missed our lab check, on 12 similar pairs, nearly all with Cu. Clean cells at 0 K differed from the measurements, most of which were made hot, by 99% of their size on average (10 too high).", "our_tests_of_these_stacks": "In 12 stacks, longer leads with refined k-points moved the resistance by under 4%, but by 9% through graphene. In eight, denser k-points moved the work by under 1%. The structure is far less sure. Nearly tied forms have differed twofold in resistance. In ten such joins a repeat of 1.6 to 2 times the area, with nearly the same amount, changed the resistance by a median 11% and by up to 33%. It changed the work by a median 11% and by up to 43%, except that the weakest join's doubled. Those changes include any misses of the searches. In 12 drawn at random, a search of twice the effort from another seed ended over 0.01 J/m² lower twice and higher twice, by up to 0.09 J/m² (about 4% of a typical work). ", "limits": "A join with foreign atoms is in the lowest form that was found with the conductors' faces free to rearrange, and not as a process would leave it. Leads of one conductor are aligned or twinned, so their clean join has no ordinary grain boundary and little or no resistance, whereas two conductors' has its own. The repeat is too small for wide islands. Semilocal functionals can make an oxide or a halide conduct too well."}, "layers_in_r²SCAN": {"lower Mo": {"crystal": "bcc", "surface_cells": 9, "principal_strains_in_the_plane_percent": [2.5, 2.5], "strain_along_the_normal_percent": -2.2}, "Cl": {"atoms": {"Cl": 5}, "atoms_per_nm2": 7.5, "range_of_their_heights_A": 0.63}, "upper NiAl": {"crystal": "CsCl type", "surface_cells": 6, "principal_strains_in_the_plane_percent": [-2.4, -2.4], "strain_along_the_normal_percent": 1.5, "least_angle_between_its_closest_rows_and_those_of_the_crystal_below_deg": 16}, "atoms_added_to_the_lower_and_the_upper_lead's_perfect_face": [0, 2]}, "resistance": {"by_method": {"r²SCAN": {"specific_resistance_fOhm_m2": 3.01, "conductance_per_fOhm_m2": 0.2543, "perfect_crystal's_ballistic_conductance_per_fOhm_m2": {"lower Mo": 1.11, "upper NiAl": 1.06}, "percent_of_channels_reflected": {"lower Mo": 77.1, "upper NiAl": 75.9}, "percent_that_must_reflect_for_want_of_a_channel_at_the_same_wavevector_of_this_cell": {"lower Mo": 14.0, "upper NiAl": 9.0}, "change_in_the_resistance_on_every_other_k_point_percent": -1.6}, "PBEsol": {"specific_resistance_fOhm_m2": 2.7, "conductance_per_fOhm_m2": 0.2777, "perfect_crystal's_ballistic_conductance_per_fOhm_m2": {"lower Mo": 1.16, "upper NiAl": 1.06}, "percent_of_channels_reflected": {"lower Mo": 76.0, "upper NiAl": 73.8}, "percent_that_must_reflect_for_want_of_a_channel_at_the_same_wavevector_of_this_cell": {"lower Mo": 14.0, "upper NiAl": 6.0}, "change_in_the_resistance_on_every_other_k_point_percent": -1.1}, "LAK": {"specific_resistance_fOhm_m2": 3.28, "conductance_per_fOhm_m2": 0.2371, "perfect_crystal's_ballistic_conductance_per_fOhm_m2": {"lower Mo": 1.08, "upper NiAl": 1.05}, "percent_of_channels_reflected": {"lower Mo": 78.0, "upper NiAl": 77.5}, "percent_that_must_reflect_for_want_of_a_channel_at_the_same_wavevector_of_this_cell": {"lower Mo": 12.0, "upper NiAl": 10.0}, "change_in_the_resistance_on_every_other_k_point_percent": -2.1}}, "range_across_methods_as_percent_of_their_mean": 19.4, "what_it_adds_to_a_via_of_10_by_10_nm_in_r²SCAN_ohm": 30.1}, "adhesion": {"the weakest cut": {"work_of_separation_J_m2": {"r²SCAN": 0.26, "PBEsol": 0.44, "RPBE": -0.1}, "Cl_atoms_on_each_half": {"lower": 5, "upper": 0}, "outer_layers_of_each_relaxed_half_ending_at_its_face": {"lower": "9 Mo / 3 Cl + 1 Al + 1 Ni / 1 Cl / 1 Cl", "upper": "6 Al + 6 Ni / 6 Al + 6 Ni"}, "work_functions_of_the_parted_faces_in_r²SCAN_eV": {"lower half": 5.29, "upper half": 4.8}}}, "other_low_forms": [{"r²SCAN_energy_over_the_given_form_J_m2": 0.04, "r²SCAN_specific_resistance_fOhm_m2": 2.89}, {"r²SCAN_energy_over_the_given_form_J_m2": 0.051, "atoms_added_to_the_lower_and_the_upper_lead's_perfect_face": [-1, 2], "r²SCAN_specific_resistance_fOhm_m2": 4.21}], "with_copper_for_comparison": {"Cu(111) | about 7.5 Cl atoms per nm² | Cu(111)": {"specific_resistance_fOhm_m2": {"r²SCAN": 3.69, "PBEsol": 2.92, "LAK": 4.34}, "work_of_separation_J_m2": {"r²SCAN": 0.26, "PBEsol": 0.26, "RPBE": -0.12}}}, "bonds_and_charges_in_r²SCAN": {"Cl": {"its_atoms": {"Cl": {"atoms": 5, "mean_bader_charge_e": -0.67}}, "their_neighbours": {"Cl-Al": {"shortest_A": 2.76}, "Cl-Cl": {"shortest_A": 3.06}, "Cl-Ni": {"shortest_A": 2.26, "within_2.78_A": {"for_each_atom": 0.4, "mean_A": 2.46}}, "Cl-Mo": {"shortest_A": 2.42, "within_2.96_A": {"for_each_atom": 2.6, "mean_A": 2.49}}}, "the_leads'_atoms_within_its_range_of_heights": {"Ni": {"atoms": 1, "mean_bader_charge_e": -0.35}}, "the_leads'_atoms_that_it_touches_beyond_that_range": {"Mo": {"atoms": 9, "mean_bader_charge_e": 0.24}, "Ni": {"atoms": 1, "mean_bader_charge_e": -1.68}}}, "the leads' deeper relaxed planes": {"lower Mo": {"Mo": {"atoms": 18, "mean_bader_charge_e": 0.03}}, "upper NiAl": {"Ni": {"atoms": 12, "mean_bader_charge_e": -1.94}, "Al": {"atoms": 12, "mean_bader_charge_e": 2.04}}}, "net_bader_charge_e_per_nm2": {"Cl": -5.0}}, "notes": ["From the bottom up, the repeat's layers of atoms around the Cl are 9 Mo / 9 Mo / 5 Cl + 1 Al + 1 Ni (over 0.6 Å) / 6 Al + 6 Ni, with 2.1, 2.0 and 2.7 Å between their mean heights. The plane there that the fewest bonds between the leads' atoms cross has 19% as many as in the lower crystal, counting a bond as fading from 2.79 to 3.12 Å.", "A small or negative work, as in RPBE, is unsure, since these methods have no long-range dispersion and only r²SCAN relaxed the gap. A negative one can mean that the rearranged halves lie lower, or that the faces repel at that gap in that method."], "structure": {"about": "The relaxed slab. Its first 18 atoms and its next 24 are perfect crystal, which the lower and the upper lead continue.", "cell_A": [[8.3886, 0.0, 0.0], [-2.7962, 7.9089, 0.0], [0.0, 0.0, 37.0]], "atoms_A": [["Mo", 3.728, 5.273, 8.679], ["Mo", 5.592, 0.0, 8.679], ["Mo", 4.66, 2.636, 8.679], ["Mo", -1.864, 5.273, 8.679], ["Mo", 0.0, 0.0, 8.679], ["Mo", -0.932, 2.636, 8.679], ["Mo", 0.932, 5.273, 8.679], ["Mo", 2.796, 0.0, 8.679], ["Mo", 1.864, 2.636, 8.679], ["Mo", 4.66, 6.591, 6.5], ["Mo", 6.524, 1.318, 6.5], ["Mo", 5.592, 3.954, 6.5], ["Mo", -0.932, 6.591, 6.5], ["Mo", 0.932, 1.318, 6.5], ["Mo", 0.0, 3.954, 6.5], ["Mo", 1.864, 6.591, 6.5], ["Mo", 3.728, 1.318, 6.5], ["Mo", 2.796, 3.954, 6.5], ["Ni", 1.43, 6.06, 26.086], ["Ni", 6.09, 4.742, 26.086], ["Ni", 2.362, 3.424, 26.086], ["Ni", 7.022, 2.106, 26.086], ["Ni", 3.294, 0.788, 26.086], ["Ni", 5.158, 7.378, 26.086], ["Al", -0.901, 6.719, 26.086], ["Al", 3.76, 5.401, 26.086], ["Al", 0.032, 4.083, 26.086], ["Al", 4.692, 2.765, 26.086], ["Al", 0.964, 1.447, 26.086], ["Al", 5.624, 0.129, 26.086], ["Ni", -0.435, 5.401, 28.141], ["Ni", 4.226, 4.083, 28.141], ["Ni", 0.498, 2.765, 28.141], ["Ni", 5.158, 1.447, 28.141], ["Ni", 1.43, 0.129, 28.141], ["Ni", 3.294, 6.719, 28.141], ["Al", 5.624, 6.06, 28.141], ["Al", 1.896, 4.742, 28.141], ["Al", 6.556, 3.424, 28.141], ["Al", 2.828, 2.106, 28.141], ["Al", 7.488, 0.788, 28.141], ["Al", 0.964, 7.378, 28.141], ["Mo", 1.003, 1.336, 15.119], ["Mo", -0.014, 3.917, 15.275], ["Mo", -0.939, 6.638, 15.095], ["Mo", 3.833, 1.265, 15.142], ["Mo", 2.861, 3.913, 15.203], ["Mo", 1.914, 6.472, 15.234], ["Mo", 6.539, 1.339, 15.151], ["Mo", 5.453, 4.016, 15.179], ["Mo", 4.612, 6.617, 15.297], ["Mo", 1.875, 2.644, 13.027], ["Mo", 0.939, 5.242, 13.06], ["Mo", 0.024, 7.895, 13.065], ["Mo", 4.675, 2.643, 13.068], ["Mo", 3.719, 5.291, 13.017], ["Mo", 2.813, 7.88, 13.065], ["Mo", -0.932, 2.629, 13.056], ["Mo", -1.873, 5.279, 13.097], ["Mo", 8.376, 0.002, 13.025], ["Mo", 2.807, 3.951, 10.864], ["Mo", 1.856, 6.595, 10.859], ["Mo", 3.741, 1.315, 10.856], ["Mo", 5.593, 3.948, 10.856], ["Mo", 4.662, 6.587, 10.87], ["Mo", 6.518, 1.327, 10.86], ["Mo", -0.004, 3.961, 10.882], ["Mo", -0.93, 6.585, 10.866], ["Mo", 0.938, 1.312, 10.865], ["Ni", 1.426, 0.139, 20.119], ["Ni", 3.282, 6.707, 19.698], ["Ni", -0.443, 5.381, 20.107], ["Ni", 4.196, 4.161, 19.843], ["Ni", 0.478, 2.752, 20.107], ["Ni", 5.158, 1.411, 19.926], ["Al", 7.497, 0.778, 19.849], ["Al", 0.935, 7.325, 19.917], ["Al", 5.66, 6.073, 19.88], ["Al", 1.856, 4.722, 19.897], ["Al", 6.547, 3.43, 19.862], ["Al", 2.796, 2.133, 19.931], ["Ni", 5.149, 7.381, 21.998], ["Ni", 1.435, 6.045, 22.018], ["Ni", 6.067, 4.741, 22.0], ["Ni", 2.365, 3.448, 22.022], ["Ni", 7.009, 2.091, 21.998], ["Ni", 3.316, 0.789, 21.97], ["Al", 5.629, 0.108, 21.896], ["Al", -0.904, 6.717, 22.039], ["Al", 3.755, 5.421, 21.89], ["Al", 0.017, 4.074, 22.04], ["Al", 4.687, 2.775, 21.888], ["Al", 0.964, 1.45, 22.046], ["Ni", 3.294, 6.718, 23.985], ["Ni", -0.441, 5.399, 24.075], ["Ni", 4.224, 4.086, 23.986], ["Ni", 0.5, 2.765, 24.079], ["Ni", 5.159, 1.446, 23.975], ["Ni", 1.435, 0.129, 24.078], ["Al", 0.971, 7.383, 24.035], ["Al", 5.614, 6.06, 24.039], ["Al", 1.901, 4.746, 24.051], ["Al", 6.545, 3.418, 24.036], ["Al", 2.84, 2.106, 24.034], ["Al", 7.481, 0.784, 24.04], ["Cl", 6.674, 3.036, 17.041], ["Cl", 3.908, 1.15, 17.602], ["Cl", -2.196, 7.637, 16.969], ["Cl", 0.258, 5.747, 17.003], ["Cl", 1.437, 2.927, 16.989], ["Ni", 2.862, 7.688, 17.192], ["Al", 3.758, 5.394, 17.611]]}, "run_times": ["r²SCAN relaxation of a bulk crystal, in our DFT code, 2 runs (1 to 2 atoms): 5 to 6 s each on 8 vCPUs (AMD EPYC).", "r²SCAN relaxation of the bulk crystals on their common plane lattice, in our DFT code (2 atoms): 39 s on 16 vCPUs (Intel Xeon 6975P-C).", "search for the stack's forms with the learned potentials PET-MAD-XS and PET-MAD, 4 runs (112 atoms): 1,383 to 3,869 s each on 16 vCPUs (AMD EPYC).", "r²SCAN relaxation of the stack, in our DFT code, 13 runs (110 to 114 atoms): 574 to 4,015 s each on 16 vCPUs (AMD EPYC, Intel Xeon).", "r²SCAN single point of a strained bulk crystal, in our DFT code, 2 runs (1 to 2 atoms): 46 to 59 s each on 16 vCPUs (AMD EPYC 9755, Intel Xeon).", "r²SCAN single point, in our DFT code, 3 runs (111 to 112 atoms): 880 to 1,612 s each on 32 vCPUs (AMD EPYC, AMD EPYC 9755).", "search for the weakest cut with the learned potentials PET-MAD-XS and PET-MAD, 2 runs (112 atoms): 234 to 303 s each on 16 vCPUs (AMD EPYC).", "r²SCAN relaxation of one of the parted halves, in our DFT code, 12 runs (49 to 63 atoms): 69 to 281 s each on 16 vCPUs (AMD EPYC, Intel Xeon).", "r²SCAN single point, in our DFT code, 2 runs (52 to 60 atoms): 1,289 to 1,606 s each on 16 vCPUs (Intel Xeon).", "PBEsol relaxation of a bulk crystal, in our DFT code (1 atoms): 5 s on 16 vCPUs (AMD EPYC).", "PBEsol relaxation of a bulk crystal, in our DFT code (2 atoms): 8 s on 8 vCPUs (AMD EPYC).", "PBEsol single point, in our DFT code, 2 runs (52 to 60 atoms): 249 to 474 s each on 16 vCPUs (AMD EPYC, Intel Xeon).", "RPBE relaxation of a bulk crystal, in our DFT code (1 atoms): 4 s on 16 vCPUs (AMD EPYC).", "RPBE relaxation of a bulk crystal, in our DFT code (2 atoms): 11 s on 8 vCPUs (AMD EPYC).", "RPBE single point, in our DFT code, 2 runs (52 to 60 atoms): 296 to 521 s each on 16 vCPUs (Intel Xeon).", "PBEsol single point, in our DFT code (112 atoms): 32 s on one H100.", "RPBE single point, in our DFT code (112 atoms): 46 s on one H100.", "r²SCAN transmission in our DFT code, 3 runs (216 to 217 atoms): 102 to 113 s each on one H100.", "PBEsol transmission in our DFT code (217 atoms): 79 s on one H100.", "LAK transmission in our DFT code (217 atoms): 160 s on one H100."]}